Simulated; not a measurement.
{"fragment": "Ti(N(CH3)2)2Cl2", "formula": "TiC4H12N2Cl2", "covered_by": "Si*, 12 in the cell, or 8.8 a nm²", "face": "C54-TiSi₂(111)", "about": "Part of a network of reactions for the thermal atomic layer deposition of TiSi2 on itself. The slab was cut from the crystal at rev-vdW-DF2's lattice (a = 4.805, b = 8.267, c = 8.541 Å), and is 6.9 Å thick, with its lowest 42% of atoms held and Si outermost. In rev-vdW-DF2 it had the lowest surface energy of 26 endings of 9 low-index faces that aren't polar, each in its smallest cell, at chemical potentials midway between those of the film's equilibria with its two neighbouring solids. In rev-vdW-DF2's tests of this slab with Cl, CO and an adatom, a finer k-mesh than the energies' moved an energy of adsorption by up to 0.01 eV (1.1%), a wider cell (where the site was the same) by 0.006 eV (0.5%), and more held layers by 0.04 eV (3.5%), where the percentages are of those energies' mean size. The film is taken to be this form of the crystal, though it may grow in another, or be amorphous.", "method": "Plane-wave PAW DFT in our DFT code. rev-vdW-DF2 made the structures and vibrations, from starts that learned potentials proposed, and r²SCAN+rVV10, optB88-vdW and RPBE are single points on those structures. optB88-vdW is close kin to rev-vdW-DF2, so their agreement shows little. RPBE has no dispersion, so it binds large fragments too weakly, to the slab and to each other. A star marks what is adsorbed. Energies are electronic, with no zero-point energy unless they say so. PET-MAD ran with D3 dispersion. The slab is Ti24Si48, with its lowest 30 atoms held, in a cell of 1.36 nm² by 27.5 Å, with a dipole correction. Its k-mesh is 2×2 shifted for structures and 3×3 for energies, which are extrapolated from a Gaussian smearing of 0.2 eV. Each energy had a search for lower electronic states. rev-vdW-DF2's also tested for a magnet, and the other methods have spin only where it found one. In a bond or a structure the slab's atoms are marked (s) and the layer's (l), and z is from the slab's highest atom under the layer alone. Atoms count as bonded within 1.22 times the sum of their covalent radii plus 0.1 Å, and hollows of different stacking aren't told apart. Wavenumbers are with the slab held still, so by the reduced mass the stretch of a bond to one of its atoms is too low, by up to about half where that atom is much the lighter. The layer is held still too, so the stretch of a heavy atom's bond to one of its light atoms can be several times too low. The layer serves as the surface. Its atoms stay near their places in the lowest arrangement found in which all touch the slab, and none of the slab's moves by over about 1.8 Å. Each energy is taken against that layer alone. Whatever the equation names is added to the whole layer. Whether such a layer would form, or last at a process's temperature, isn't tested here.", "the_layer_alone_in_rev-vdW-DF2": {"copies_by_their_bonds": {"Si to 4 Si and 2 Ti": 6, "Si to 2 Si and 1 Ti": 6}, "contacts_of_bonding_length_between_copies": {"Si–Si": 12}, "it_rebuilds_the_face": "It moves atoms of the slab by up to about 1.2 Å."}, "known_errors": ["Against 9 binding energies of H, O and small molecules on Ru, Rh and Ir, derived from measurements, the mean absolute error was 0.33 eV (29% of the mean size) in rev-vdW-DF2, 0.49 (43%) in r²SCAN+rVV10, 0.33 (29%) in optB88-vdW and 0.29 (25%) in RPBE. In rev-vdW-DF2, all of them were too strong. RPBE's error is mostly that of NH₃ and two alkanes, which it binds too weakly or not at all. In rev-vdW-DF2, 7 differences between them of over 0.2 eV (0.61 on average) were 25% off, and 100% had the right sign. So rev-vdW-DF2 missed our pass mark (0.2 eV and 25%, with differences under 50% off and 85% right in sign). Trends between faces are barely tested. No measured case had a halogen, a precursor or a large ligand, or was on Mo or a compound.", "In all 26 whole reactions that were checked against tabulated enthalpies (of metal halides, carbonyls and RuO₄), all four methods put the way from the gaseous precursor to the film too far uphill, by a mean 1.6 to 1.9 eV a molecule (47% to 57% of the mean size). Their spread doesn't show this error, and how it's shared among the steps is unknown.", "That check is of clean faces. Among spectators only two values were checked, water's binding among O on Ru and CO's barrier to burning among O on Rh (with 0.44 of a layer, against the measured 0.5), and the mean absolute error was 0.18 eV (20% of the mean size) in rev-vdW-DF2, 0.33 (37%) in r²SCAN+rVV10, 0.18 (21%) in optB88-vdW and 0.27 (30%) in RPBE. These are too few for a pass.", "A lower arrangement may exist. A fragment that is no step's reactant has seldom had such a start.", "Of 161 random states and tops on covered faces, a search twice as long from another seed found one lower by over 0.1 eV for 29 (18%), by 1.12 eV at most, and only a higher one for 25. It found one for 1 of the 2 that had none.", "In 14 random cases with no spin in the narrower cells, VASP's r²SCAN+rVV10 gave the saddles' heights over their two ends within 0.008 eV of this program's on average (1.0% of their mean size), and 0.04 eV at worst."], "search": "The learned potential PET-MAD relaxed 112 starts, and then 96 changes to the lowest. The starts brought the free molecule down onto the layer, so a lower form may lie behind a barrier. Another learned potential relaxed the lowest again, with more starts. DFT relaxed 6 of the proposed structures. The given state is from one that was taken from the path of a step.", "reaction": "Ti(N(CH3)2)2Cl2(g) → Ti(N(CH3)2)2Cl2*", "its_energy_eV": {"covered": {"rev-vdW-DF2": -0.86, "r²SCAN+rVV10": -1.0, "optB88-vdW": -0.96, "RPBE": 0.83, "range": "1.83 eV, 201% of their mean size (0.14 eV without RPBE)", "signs": "differ, but only by RPBE's"}, "clean": {"rev-vdW-DF2": -1.73, "r²SCAN+rVV10": -1.84, "optB88-vdW": -1.83, "RPBE": 0.17}}, "rise_from_the_clean_face_eV": {"rev-vdW-DF2": 0.87, "r²SCAN+rVV10": 0.84, "optB88-vdW": 0.86, "RPBE": 0.66, "range": "0.21 eV, 26% of their mean size (0.03 eV without RPBE)", "signs": "agree"}, "in_rev-vdW-DF2": {"bonded": "N to 1 Si", "bonded_on_the_clean_face": "Ti to 2 Si and 1 Ti; N to 1 Si (×2)", "bonds_to_the_slab_Å": {"N6–Si(l)": [1.89]}, "own_bonds_Å": {"Ti1–N6": 2.14, "C2–N6": 1.5, "N6–C7": 1.49, "Ti1–N15": 1.87, "C11–N15": 1.45, "N15–C16": 1.46, "Ti1–Cl20": 2.25, "Ti1–Cl21": 2.23}, "bader_charge_e": -0.25, "bader_charges_e": {"Ti1": 1.87, "C2": 0.25, "N6": -1.37, "C7": 0.26, "C11": 0.32, "N15": -1.09, "C16": 0.32, "Cl20": -0.56, "Cl21": -0.57}, "work_function_eV": {"the_layer_alone": 5.03, "with_it": 4.45}, "structure_Å": "Ti1 0.00 0.00 3.64; C2 -0.23 -2.95 3.19; H3 -0.31 -3.14 4.27; H4 -0.63 -3.82 2.64; H5 0.83 -2.83 2.92; N6 -0.99 -1.72 2.85; C7 -2.38 -1.83 3.37; H8 -2.84 -2.77 3.03; H9 -3.00 -1.00 3.01; H10 -2.35 -1.83 4.47; C11 -0.44 2.92 3.73; H12 -1.05 3.50 3.02; H13 0.59 2.91 3.35; H14 -0.45 3.45 4.70; N15 -0.97 1.58 3.88; C16 -2.28 1.56 4.50; H17 -2.64 0.53 4.65; H18 -3.02 2.08 3.85; H19 -2.25 2.06 5.48; Cl20 -0.10 -0.80 5.75; Cl21 2.20 0.07 3.35; Si(l) -0.94 -1.47 0.97"}, "notes": ["Ti(N(CH3)2)2Cl2* is bound differently on the clean face (Ti to 2 Si and 1 Ti; N to 1 Si (×2)), so the two faces' values are of unlike states."], "run_times": ["a search for a fragment's layers with the learned potential PET-MAD (102 atoms): 2,171 s on 16 vCPUs (AMD EPYC).", "anneals by molecular dynamics, and relaxations with a learned potential, and not DFT (84 atoms): 143 s on one shared H100.", "relaxations with a learned potential, and not DFT, 2 runs (84 to 105 atoms): 1 to 18 s each on one shared H100.", "rev-vdW-DF2 relaxation of a slab in our DFT code, 8 runs (84 to 105 atoms): 62 to 453 s each on 16 vCPUs (AMD EPYC, Intel Xeon).", "rev-vdW-DF2 single point on a slab in our DFT code, with a search for lower electronic states, 5 runs (84 to 105 atoms): 19 to 670 s each on 16 vCPUs (AMD EPYC, Intel Xeon).", "a search for a fragment's poses with the learned potential PET-MAD (105 atoms): 977 s on 16 vCPUs (AMD EPYC).", "r²SCAN+rVV10 single point on a slab in our DFT code, with a search for lower electronic states, 2 runs (84 to 105 atoms): 135 to 252 s each on 16 vCPUs (AMD EPYC, Intel Xeon).", "optB88-vdW single point on a slab in our DFT code, with a search for lower electronic states, 2 runs (84 to 105 atoms): 48 to 73 s each on 16 vCPUs (AMD EPYC, Intel Xeon).", "RPBE single point on a slab in our DFT code, with a search for lower electronic states, 2 runs (84 to 105 atoms): 47 s each on 16 vCPUs (AMD EPYC, Intel Xeon).", "rev-vdW-DF2 force constants of an adsorbate by finite differences in our DFT code, 4 runs (105 atoms): 400 to 681 s each on 16 vCPUs (AMD EPYC, Intel Xeon)."]}